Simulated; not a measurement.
{"formula": "TiAl", "space_group": "P4/mmm", "property": "the elastic constants, and the bulk, shear and Young's moduli", "method": {"name": "small strains, starting from the crystal as relaxed in r²SCAN+rVV10", "program": "our DFT code", "run_in": "r²SCAN+rVV10", "as_run": ["Our DFT code strained the relaxed crystal, in r²SCAN+rVV10."], "in_general": "The cell is strained slightly along each independent direction, its atoms are relaxed, and the elastic constants are read from the stresses, in the ground state's own method and magnetic order. The moduli are Hill's means for a dense polycrystal at 0 K. They say how a perfect crystal gives at first, and nothing of when it yields or breaks. Our DFT code, VASP or ABINIT gives the forces and stresses, and our own scripts fit the constants to them. Outside our DFT code they also relax the atoms, and they correct VASP's stress for its cutoff."}, "notes": ["Our DFT code strained the relaxed crystal, in r²SCAN+rVV10."], "values": {"bulk_modulus_in_GPa": 117, "shear_modulus_in_GPa": 78, "Young's_modulus_in_GPa": 191}, "structure": {"cell": {"a": 2.805, "c": 4.065}, "sites": [["Ti", "1a", 0, 0, 0], ["Al", "1d", 0.5, 0.5, 0.5]], "relaxed_in": "r²SCAN+rVV10", "starting_structure": "a calculated one from the Materials Project"}, "notes_on_the_results": {"notes": ["Elastic constants in GPa (atoms relaxed under strains of about 2%, x along a and y in the plane of a and b): C₁₁ = 211, C₁₂ = 63.4, C₁₃ = 83.7, C₃₃ = 172, C₄₄ = 126, C₆₆ = 49.4.", "A polycrystal, by Hill's mean: bulk modulus 117 GPa, shear modulus 77.5 GPa, Young's modulus 191 GPa, Poisson's ratio 0.23."]}, "run_times": {"this_calculation": ["Our DFT code, r²SCAN+rVV10 relaxation in a fixed cell for the elastic constants, 5 runs (4 atoms, 19×19×19 k-mesh, spin-polarised, 1 step): 22 to 62 s each on 16 vCPUs, summing to 3.4 min."]}}